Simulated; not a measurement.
{"formula": "BaSrPd2Tl4", "space_group": "Amm2", "property": "electric field gradients and quadrupole couplings", "method": {"name": "r²SCAN", "program": "our DFT code", "known_error": "In our tests on 74 crystals, 83 quadrupole couplings of various elements lay typically 10% from the measured ones, and within 25% four times in five, though small ones can be far off."}, "notes": ["The gradients are for atoms at rest. Vzz is the tensor's principal value of largest size. A coupling is the size of eQVzz/h, for the isotope's tabulated quadrupole moment Q (Stone, IAEA, INDC(NDS)-0833, 2021). A site's number counts its element's sites in the structure's order.", "Spin–orbit coupling is left out, which can move the gradients at and beside Tl. In our tests it moved some heavy elements' by next to nothing, and Bi's in Bi₂Se₃ by over half.", "We haven't compared a gradient at Tl1 and Tl2 with measurement, so the known error doesn't cover it."], "caution": "Some of these results are doubtful; see the notes after them.", "structure": {"cell": {"a": 8.3, "b": 4.586, "c": 11.282}, "sites": [["Ba", "2a", 0, 0, 0], ["Sr", "2b", 0.5, 0, 0.1225], ["Pd", "2a", 0, 0, 0.2796], ["Pd", "2b", 0.5, 0, 0.8418], ["Tl", "4c", 0.2023, 0, 0.7119], ["Tl", "4c", 0.3069, 0, 0.4094]], "relaxed_in": "r²SCAN", "starting_structure": "a calculated one from the Open Quantum Materials Database"}, "values": {"sites": {"Ba": {"Vzz_1e21_V_per_m2": 6.01, "asymmetry": 0.29, "Vzz_axis": "along a", "isotope": "137Ba", "quadrupole_coupling_size_MHz": 34.3, "highest_NQR_line_MHz": 17.4}, "Sr": {"Vzz_1e21_V_per_m2": 5.03, "asymmetry": 0.86, "isotope": "87Sr", "quadrupole_coupling_size_MHz": 37.1, "highest_NQR_line_MHz": 5.8}, "Pd1": {"Vzz_1e21_V_per_m2": 8.07, "asymmetry": 0.1, "isotope": "105Pd", "quadrupole_coupling_size_MHz": 129, "highest_NQR_line_MHz": 38.5}, "Pd2": {"Vzz_1e21_V_per_m2": 5.59, "asymmetry": 0.28, "isotope": "105Pd", "quadrupole_coupling_size_MHz": 89.3, "highest_NQR_line_MHz": 26.4}, "Tl1": {"Vzz_1e21_V_per_m2": 15.2, "asymmetry": 0.59}, "Tl2": {"Vzz_1e21_V_per_m2": 14.7, "asymmetry": 0.06}}}, "ground_state": {"method": "r²SCAN", "program": "our DFT code", "energy_above_hull_meV_per_atom": 3, "magnetic_order": "none"}, "notes_on_the_results": {"notes": ["The gradient at Pd1 and Pd2 is what is left of large parts that cancel. In our repeats of gradients over 0.3 × 10²¹ V/m² that passed our other checks, our DFT code's and VASP's sizes differed by over a quarter at 3 of 36 sites of Pd and 12 of 55 of Pt.", "At Sr, Pd1, Pd2, Tl1 and Tl2, a coarser mesh of k-points may change the gradient by up to a quarter, or by 0.04 × 10²¹ V/m² where it is small.", "Where the asymmetry is near 1, Vzz's sign and axis say little."]}, "run_times": {"this_property": ["Our DFT code, r²SCAN single point with electric field gradients, 2 runs (8 atoms): 26 s (864 k-points) and 46 s (1,920 k-points) on 16 vCPUs (Intel Xeon)."]}}